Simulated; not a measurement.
{"formula": "Cs3SnSb3", "space_group": "Cm", "property": "relaxed structure and formation energy", "method": {"name": "r²SCAN+rVV10", "program": "dft"}, "notes": ["A learned potential took the relaxation's first steps, and DFT finished it. No distortion of lower symmetry was looked for, except any that an order of spins or orbitals brings, so the crystal may be unstable against one.", "The values with spin–orbit coupling rest on a further run, with no atom moved. All the others leave it out.", "The hull is built from a list of measured and predicted phases of these elements, in the same method. Most of those were relaxed by a learned potential and then loosely by DFT, which in a few left the potential's cell as it was.", "A label such as Cs1 counts that element's sites, in the structure's order.", "The formation energy is relative to bcc Cs, grey Sn and rhombohedral Sb.", "Our list of phases has no other structure of this formula, so none was compared."], "caution": "Some of these results are doubtful; see the notes after them.", "values": {"formation_energy_eV_per_atom": -0.523, "energy_above_hull_meV_per_atom": 28, "cohesive_energy_eV_per_atom": 2.55, "band_gap_eV": 0.0, "states_at_fermi_level_per_eV_per_atom": 0.02, "unenhanced_sommerfeld_coefficient_mJ_per_K2_per_mol_of_atoms": 0.05, "density_g_per_cm3": 4.77, "volume_Å3_per_atom": 43.94, "magnetic_order": "none", "formation_energy_with_spin_orbit_eV_per_atom": -0.525, "band_gap_with_spin_orbit_eV": 0.0, "states_at_fermi_level_with_spin_orbit_per_eV_per_atom": 0.02, "dimensions_of_bonding": 3, "is_polar": true, "nearest_neighbours_Å": {"Sb–Sb": 2.88, "Sn–Sb": 2.88, "Cs–Sn": 3.82, "Cs–Sb": 3.84}, "neighbours": {"Cs1": "6 Sb at 3.91 to 4.10 Å, 1 Sn at 4.15 Å and 8 Cs at 4.38 to 4.83 Å", "Cs2": "1 Sn at 3.82 Å, 6 Sb at 3.84 to 4.15 Å and 6 Cs (2 at 4.38, 2 at 4.58 and 2 at 4.68 Å) [1 more Sn at 4.29 Å]", "Cs3": "2 Sn at 3.85 Å, 5 Sb (3 at 3.89, 1 at 4.23 and 1 at 4.38 Å) and 8 Cs at 4.38 to 4.83 Å", "Sn": "3 Sb (2 at 2.88 and 1 at 2.94 Å) and 4 Cs (1 at 3.82, 2 at 3.85 and 1 at 4.15 Å) [1 more Cs at 4.29 Å]", "Sb1": "2 Sb at 2.88 Å, 1 Sn at 2.94 Å and 3 Cs (1 at 3.84 and 2 at 3.99 Å) [1 more Cs at 4.15 Å]", "Sb2": "2 Sn at 2.88 Å (99° apart) and 6 Cs at 3.88 to 4.23 Å", "Sb3": "2 Sb at 2.88 Å (99° apart) and 6 Cs at 3.89 to 4.10 Å"}, "lowest_mixture_of_other_formulas": [{"formula": "Cs2SnSb2", "space_group": "Ibam", "share_of_atoms": 0.714, "formation_energy_eV_per_atom": -0.522, "structure_is_by_analogy": true}, {"formula": "CsSb", "space_group": "P2_12_12_1", "share_of_atoms": 0.286, "formation_energy_eV_per_atom": -0.621, "structure_is_from": "the Materials Project"}], "energy_above_that_mixture_meV_per_atom": 28}, "structure": {"cell": {"a": 18.917, "b": 4.376, "c": 7.5, "beta": 97.83}, "sites": [["Cs", "2a", 0, 0, 0], ["Cs", "2a", 0.2918, 0, 0.7432], ["Cs", "2a", 0.5882, 0, 0.5005], ["Sn", "2a", 0.2101, 0, 0.2488], ["Sb", "2a", 0.3655, 0, 0.2462], ["Sb", "2a", 0.6714, 0, 0.0049], ["Sb", "2a", 0.9175, 0, 0.4784]], "relaxed_in": "r²SCAN+rVV10", "before_relaxation": {"source": "a calculated one, made by putting other elements into a structure from the Materials Project or the Crystallography Open Database and relaxing it with the learned potential PET-OMat", "space_group": "Cm", "cell": {"a": 18.835, "b": 4.59, "c": 7.599, "beta": 96.61}, "sites": [["Cs", "2a", 0, 0, 0], ["Cs", "2a", 0.291, 0, 0.748], ["Cs", "2a", 0.5851, 0, 0.504], ["Sn", "2a", 0.2107, 0, 0.2547], ["Sb", "2a", 0.367, 0, 0.2484], ["Sb", "2a", 0.6725, 0, 0.0176], ["Sb", "2a", 0.912, 0, 0.4696]]}}, "notes_on_the_results": {"notes": ["The states at the Fermi level are averaged over about 0.1 eV. Its bands overlap so little that this average may be what gives it most of them, so they and the Sommerfeld coefficient are only rough.", "No moments survive from a start with parallel spins.", "Any gap is under 0.05 eV, as the valence and conduction bands touch or nearly do.", "With spin–orbit coupling any gap is at most 0.02 eV.", "Its bands, in r²SCAN+rVV10, touch or overlap only slightly, and that functional can close a real gap."], "on_the_method": {"known_error": "On compounds with a large volume per atom in our tests, it missed measured formation enthalpies by 0.06 eV per atom and volumes by 1.7% on average. Its competing phases and elements may have used any of our builds. Put on one zero, their energies agreed within 0.13 meV per atom in nine of ten, but about one magnetic run in fifty ended in another state."}}, "run_times": {"relaxation_and_ground_state": ["The learned potential PET-MAD, first guess at the structure, which DFT may not use (7 atoms): 13 s on 4 vCPUs (Intel Xeon).", "r²SCAN+rVV10 single point, 3 runs (7 atoms): from 10 s (48 k-points, light settings) to 24 s (36 k-points, spin-polarised) on 4 vCPUs (Intel Xeon), summing to 56 s.", "r²SCAN+rVV10 relaxation, 2 runs (7 atoms, 135 k-points): 11 s (2 steps) and 23 s (8 steps) on 16 vCPUs (Intel Xeon).", "r²SCAN+rVV10 single point with band energies (7 atoms, 80 k-points, bands at 114 k-points): 15 s on 16 vCPUs (Intel Xeon).", "r²SCAN+rVV10 single point with band energies, 3 runs (7 atoms, 80 k-points): from 17 s (bands at 9 k-points) to 24 s (bands at 16 k-points) on 4 vCPUs (Intel Xeon), summing to 60 s.", "r²SCAN+rVV10 single point with density of states (7 atoms, 80 k-points, 640-point k-mesh for the density of states): 34 s on 16 vCPUs (Intel Xeon).", "r²SCAN+rVV10+SOC single point with density of states (7 atoms, 80 k-points, 640-point k-mesh for the density of states): 4.1 min on 16 vCPUs (Intel Xeon).", "r²SCAN+rVV10+SOC single point with band energies (7 atoms, 80 k-points, bands at 12 k-points): 25 s on 16 vCPUs (Intel Xeon).", "Together these used 1.7 vCPU-hours."]}}